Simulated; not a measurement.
{"material": "amorphous SiO₂/largely crystalline HfO₂ with an oxide layer of Yb", "family": "dipole layers between amorphous silica and largely crystalline hafnia", "design": {"dopant": "Yb", "codopant": null, "share": 50}, "added_cations_1e14_per_cm2": {"Yb": 7.26}, "method": "Learned potentials made this structure. NEP89 quenched the two films, and PET-MAD relaxed them, and then, with every mass set to 25 u, melted the middle of the stack at 5000 K, held it at 3200 K for 4.5 ps, cooled it to 1400 K in 9 ps and then to 100 K, and relaxed it. r²SCAN in VASP at 420 eV (PAW, Γ point, dipole correction) then relaxed it for up to 12 steps, towards 0.12 eV/Å. Atoms tagged 0 stayed where the potentials put them, and those tagged 2 moved as one body. A threshold shift is the vacuum step of a blank, which is the same stack with a layer of HfO₂, less this stack's. The learned potential is poor for open 4f shells, so it melted Lu in place of Yb, and only the DFT relaxation tells the two apart. There Yb is trivalent, with its 4f electrons held in the core, so their levels are left out of the gap. Our DFT code has no PAW file of Eu, Gd or Yb with 4f in the core, so VASP calculated these cells. The undoped ones are our DFT code's.", "check_against_measurements": "This method missed its check: for six elements, differences between mean shifts were 0.32 V off, where 0.25 was allowed and predicting no change gives 0.44. That supports a large change's direction, and not its size. The other quantities are unchecked. No measured shift was compared for Yb.", "limits": "There is no silicon channel, gate metal or fixed charge, and the layer was put at the interface by hand. The potentials have no explicit long-range electrostatics. PET-MAD's energies favour large dipoles more than r²SCAN's do, so it probably exaggerates differences between layers. The slab's free faces can set its gap. The melt's height is fixed by an assumed volume for each oxide, which the added thickness mostly repeats.", "note": "This is one small glass. Its step scatters from glass to glass by 0.6 to 1.2 V, depending on the layer, so only the mean of many is a prediction. A state's shares are of its weight inside VASP's PAW spheres, and another division would give other shares.", "zero_of_the_shifts": "The blank only adds HfO₂ to HfO₂, which should shift nothing, yet its vacuum step lies 0.26 ± 0.05 V from that of the stack with no layer, for an unknown cause. So the zero of these shifts is unsure by about that much, and those from the blank were mostly more negative than the measured ones.", "threshold_shift_of_all_cells_V": {"mean": -0.272, "standard_error": 0.088, "cells": 127, "mean_from_the_stack_with_no_layer": -0.004}, "r2SCAN": {"vacuum_step_hafnia_less_silica_eV": -1.228, "slab_gap_eV": 3.658, "highest_filled_state_shares": {"O": 0.88, "Si": 0.0, "Hf": 0.04, "Yb": 0.08}, "lowest_empty_state_shares": {"O": 0.14, "Si": 0.0, "Hf": 0.85, "Yb": 0.01}, "threshold_shift_V": -0.63, "largest_force_left_eV_per_angstrom": 0.231, "dopants": {"Yb": {"effective_coordination_number": 4.89, "oxygen_bond_angstrom": 2.186, "share_of_its_oxygens_on_Si": 0.57, "share_of_its_oxygens_on_Hf": 0.49}}, "Si_O_Si_bridges": 38, "oxygens_on_one_Si": 20, "O_O_bonds": 0}, "structure_from_the_learned_potentials": {"cell_angstrom": [10.5, 10.5, 29.0], "elements": "O O Si O Si O O O O O Si Si O O O O O O O Si O O Si O O O O O Si O O O O Si O Si O Si O O Si O O O Si O O O Si O Si Si Si Si Si O O O O O O O O O Si Si Si Si O Si O Si Hf O O O Hf Hf O O O O O O Hf Hf O O O O O O O O O O O O O O O Hf Hf O O Hf Hf O O Hf Hf O O O Hf O O Hf Hf Hf O Hf O O O O O Hf O O Hf Hf O Hf O O O O Hf Hf O O Hf Hf Yb O O O Yb O O Yb Yb O O Yb O O Yb O Yb Yb O O", "tags": "00010011011110000011101100110101000001010110010010111111110011111000000011221221212122212111122122222211211112222122112211212112221121111212111211111111111111111111", "positions_angstrom": [[3.497, 2.172, 6.278], [4.709, 10.22, 8.605], [0.591, 2.062, 8.64], [7.398, 2.534, 9.429], [2.102, 1.363, 6.288], [1.678, 7.81, 5.18], [0.862, 1.96, 10.189], [3.656, 2.263, 12.577], [9.574, 1.588, 8.296], [8.678, 0.335, 10.448], [6.014, 3.355, 9.28], [8.884, 6.076, 12.209], [5.386, 3.572, 10.761], [1.025, 2.388, 5.622], [9.637, 4.157, 6.371], [4.038, 8.484, 5.832], [7.383, 0.137, 8.247], [5.687, 0.768, 6.438], [4.828, 8.36, 10.516], [4.813, 3.328, 12.281], [9.534, 6.638, 10.666], [10.448, 8.305, 8.913], [4.731, 9.985, 10.217], [9.204, 2.132, 13.516], [1.365, 6.654, 7.56], [8.922, 6.267, 7.991], [7.902, 8.339, 9.581], [2.293, 7.802, 9.868], [2.509, 8.99, 5.938], [6.235, 10.319, 10.742], [2.26, 10.498, 5.413], [3.47, 0.087, 10.903], [4.19, 7.248, 8.209], [8.236, 1.189, 9.115], [9.948, 6.637, 5.645], [6.011, 10.142, 7.579], [7.526, 5.428, 5.951], [3.888, 7.292, 9.787], [5.747, 3.474, 6.353], [1.881, 6.179, 12.303], [4.978, 2.168, 6.892], [8.019, 9.051, 12.163], [9.855, 6.953, 13.157], [4.911, 2.234, 8.535], [9.001, 5.64, 6.5], [4.038, 7.297, 13.153], [5.216, 6.1, 6.313], [1.629, 1.094, 7.836], [10.082, 3.471, 13.194], [0.963, 3.523, 8.0], [3.459, 6.076, 12.281], [9.138, 7.323, 9.225], [6.068, 2.938, 14.928], [2.481, 0.804, 16.684], [7.672, 9.54, 10.69], [3.977, 5.988, 10.696], [4.577, 3.039, 15.579], [10.195, 4.121, 14.697], [6.573, 4.87, 8.406], [2.074, 9.091, 7.491], [6.915, 1.595, 15.308], [8.679, 6.469, 15.697], [5.684, 9.476, 19.2], [3.832, 10.4, 16.482], [7.156, 10.436, 15.391], [6.244, 4.941, 6.798], [4.938, 7.596, 6.84], [1.471, 7.997, 8.486], [6.199, 8.6, 7.113], [1.042, 6.544, 5.962], [1.518, 5.007, 5.678], [0.704, 3.779, 6.397], [9.952, 7.368, 19.979], [6.215, 4.405, 18.927], [6.455, 6.446, 22.005], [9.955, 3.923, 21.815], [2.633, 2.193, 19.931], [8.205, 5.33, 22.297], [8.2, 9.209, 23.751], [8.12, 0.295, 20.002], [6.455, 3.921, 21.813], [7.962, 7.855, 20.139], [2.954, 6.445, 22.006], [1.344, 0.594, 20.187], [4.704, 5.331, 22.297], [1.203, 0.083, 22.283], [8.208, 6.77, 23.817], [8.766, 2.76, 19.617], [9.954, 1.202, 21.997], [5.712, 7.047, 15.072], [9.777, 9.062, 18.678], [8.75, 10.38, 15.101], [6.901, 7.196, 17.91], [4.702, 9.21, 23.755], [4.704, 6.77, 23.82], [0.803, 2.79, 19.228], [6.452, 9.174, 21.801], [4.702, 3.956, 23.766], [9.954, 6.448, 21.995], [4.702, 1.515, 23.811], [9.955, 9.176, 21.799], [6.455, 7.92, 23.387], [6.603, 6.286, 19.637], [5.979, 2.102, 17.92], [2.954, 9.171, 21.801], [6.845, 6.036, 16.215], [9.993, 4.292, 19.159], [1.431, 10.306, 17.404], [6.781, 10.1, 16.964], [1.203, 5.331, 22.296], [9.955, 7.918, 23.382], [1.205, 3.957, 23.768], [1.204, 1.514, 23.814], [10.33, 6.482, 18.148], [2.954, 7.92, 23.388], [2.953, 1.197, 21.995], [6.312, 9.69, 14.289], [2.798, 6.278, 19.524], [9.954, 2.664, 23.395], [6.454, 2.663, 23.393], [7.067, 4.023, 15.64], [1.093, 8.389, 17.717], [8.203, 3.956, 23.769], [7.332, 6.332, 12.387], [2.952, 3.921, 21.812], [4.555, 1.349, 20.002], [2.134, 5.105, 15.51], [4.702, 0.081, 22.281], [1.199, 6.769, 23.817], [6.454, 1.198, 21.999], [9.975, 1.069, 19.246], [10.474, 5.755, 15.995], [8.204, 1.514, 23.815], [4.972, 0.395, 18.06], [1.008, 5.412, 20.208], [4.822, 5.471, 16.854], [2.908, 7.252, 17.8], [1.203, 9.209, 23.753], [4.658, 3.719, 17.672], [8.204, 0.084, 22.282], [8.487, 5.46, 20.142], [3.235, 4.202, 19.025], [7.582, 9.237, 18.714], [2.954, 2.663, 23.391], [1.917, 1.176, 11.74], [0.686, 9.934, 12.418], [9.755, 4.17, 17.194], [9.484, 1.26, 17.433], [9.287, 0.042, 13.099], [4.677, 6.233, 20.237], [6.047, 3.075, 13.309], [6.128, 7.908, 13.196], [3.436, 6.73, 15.716], [9.327, 4.498, 12.197], [1.104, 7.522, 15.933], [2.544, 3.341, 14.396], [1.879, 1.671, 15.496], [1.079, 2.976, 12.832], [9.02, 2.503, 15.85], [4.052, 4.676, 12.9], [0.709, 7.814, 11.887], [6.727, 2.463, 19.928], [3.153, 1.805, 17.905], [1.433, 7.896, 19.761]]}, "structure_after_r2SCAN": {"cell_angstrom": [10.5, 10.5, 29.0], "elements": "O O Si O Si O O O O O Si Si O O O O O O O Si O O Si O O O O O Si O O O O Si O Si O Si O O Si O O O Si O O O Si O Si Si Si Si Si O O O O O O O O O Si Si Si Si O Si O Si Hf O O O Hf Hf O O O O O O Hf Hf O O O O O O O O O O O O O O O Hf Hf O O Hf Hf O O Hf Hf O O O Hf O O Hf Hf Hf O Hf O O O O O Hf O O Hf Hf O Hf O O O O Hf Hf O O Hf Hf Yb O O O Yb O O Yb Yb O O Yb O O Yb O Yb Yb O O", "tags": "00010011011110000011101100110101000001010110010010111111110011111000000011221221212122212111122122222211211112222122112211212112221121111212111211111111111111111111", "positions_angstrom": [[3.497, 2.172, 6.278], [4.709, 10.22, 8.605], [0.591, 2.062, 8.64], [7.405, 2.533, 9.416], [2.102, 1.363, 6.288], [1.678, 7.81, 5.18], [0.862, 1.953, 10.192], [3.831, 2.168, 12.567], [9.574, 1.588, 8.296], [8.684, 0.333, 10.445], [6.026, 3.361, 9.254], [8.995, 6.056, 12.163], [5.414, 3.588, 10.724], [1.025, 2.388, 5.622], [9.637, 4.157, 6.371], [4.038, 8.484, 5.832], [7.383, 0.137, 8.247], [5.687, 0.768, 6.438], [4.858, 8.327, 10.51], [4.939, 3.27, 12.248], [9.592, 6.585, 10.614], [10.448, 8.305, 8.913], [4.753, 9.951, 10.208], [9.449, 2.13, 13.512], [1.365, 6.654, 7.56], [8.922, 6.267, 7.991], [7.913, 8.323, 9.551], [2.308, 7.762, 9.859], [2.509, 8.99, 5.938], [6.254, 10.304, 10.722], [2.26, 10.498, 5.413], [3.476, 0.009, 10.883], [4.19, 7.248, 8.209], [8.236, 1.189, 9.115], [9.948, 6.637, 5.645], [6.011, 10.142, 7.579], [7.526, 5.428, 5.951], [3.907, 7.256, 9.788], [5.747, 3.474, 6.353], [1.98, 6.16, 12.333], [4.978, 2.168, 6.892], [8.058, 9.02, 12.11], [9.921, 7.014, 13.066], [4.911, 2.234, 8.535], [9.001, 5.64, 6.5], [4.192, 7.174, 13.208], [5.216, 6.1, 6.313], [1.629, 1.094, 7.836], [10.329, 3.471, 13.174], [0.963, 3.523, 8.0], [3.553, 6.008, 12.296], [9.154, 7.307, 9.222], [6.344, 2.834, 14.794], [2.783, 0.638, 16.635], [7.687, 9.52, 10.652], [4.028, 5.955, 10.695], [4.871, 2.936, 15.481], [10.549, 4.064, 14.686], [6.573, 4.87, 8.406], [2.074, 9.091, 7.491], [7.2, 1.495, 15.155], [9.059, 6.31, 15.599], [6.087, 9.302, 19.053], [4.024, 10.063, 16.487], [7.335, 10.32, 15.229], [6.244, 4.941, 6.798], [4.938, 7.596, 6.84], [1.471, 7.997, 8.486], [6.199, 8.6, 7.113], [1.042, 6.544, 5.962], [1.518, 5.007, 5.678], [0.704, 3.779, 6.397], [10.362, 7.237, 19.815], [6.676, 4.238, 18.739], [6.896, 6.295, 21.792], [10.396, 3.772, 21.603], [3.06, 2.023, 19.769], [8.646, 5.179, 22.085], [8.642, 9.059, 23.538], [8.535, 0.119, 19.805], [6.896, 3.77, 21.601], [8.377, 7.694, 19.939], [3.396, 6.294, 21.794], [1.794, 0.433, 20.035], [5.145, 5.18, 22.084], [1.644, -0.068, 22.07], [8.649, 6.62, 23.605], [9.218, 2.51, 19.508], [10.395, 1.051, 21.784], [6.071, 7.022, 14.982], [10.194, 8.983, 18.561], [8.886, 10.092, 14.869], [7.315, 7.056, 17.754], [5.143, 9.06, 23.542], [5.146, 6.619, 23.608], [1.242, 2.554, 18.98], [6.893, 9.023, 21.589], [5.144, 3.806, 23.554], [10.396, 6.297, 21.783], [5.144, 1.364, 23.599], [10.396, 9.026, 21.587], [6.896, 7.769, 23.175], [7.04, 6.106, 19.453], [6.321, 1.921, 17.772], [3.396, 9.02, 21.588], [7.202, 5.951, 16.054], [10.415, 4.026, 19.108], [1.623, 10.312, 17.426], [7.049, 9.962, 16.817], [1.645, 5.18, 22.083], [10.396, 7.767, 23.17], [1.646, 3.806, 23.555], [1.645, 1.363, 23.601], [10.784, 6.492, 17.959], [3.396, 7.769, 23.176], [3.395, 1.046, 21.783], [6.314, 9.69, 14.193], [3.221, 6.128, 19.372], [10.396, 2.513, 23.183], [6.895, 2.512, 23.181], [7.356, 3.92, 15.509], [1.526, 8.293, 17.62], [8.644, 3.806, 23.557], [7.429, 6.258, 12.314], [3.394, 3.77, 21.6], [4.983, 1.154, 19.871], [2.457, 5.032, 15.516], [5.144, -0.07, 22.069], [1.641, 6.618, 23.605], [6.895, 1.047, 21.787], [10.43, 0.806, 18.956], [10.872, 5.703, 15.975], [8.645, 1.364, 23.603], [5.329, 0.187, 17.916], [1.435, 5.238, 20.006], [5.222, 5.361, 16.726], [3.32, 7.158, 17.697], [1.644, 9.058, 23.541], [5.079, 3.597, 17.531], [8.645, -0.067, 22.07], [8.929, 5.309, 19.956], [3.651, 4.053, 18.858], [7.97, 9.086, 18.539], [3.395, 2.512, 23.179], [2.007, 1.172, 11.726], [0.766, 9.941, 12.315], [10.088, 4.105, 17.166], [9.722, 1.138, 17.225], [9.38, 0.062, 12.937], [5.114, 6.036, 20.039], [6.247, 3.037, 13.188], [6.26, 7.891, 13.1], [3.809, 6.639, 15.622], [9.521, 4.501, 12.228], [1.503, 7.485, 15.823], [2.761, 3.264, 14.389], [2.257, 1.5, 15.409], [1.317, 2.992, 12.769], [9.26, 2.552, 15.804], [4.152, 4.596, 12.886], [0.828, 7.81, 11.877], [7.153, 2.259, 19.734], [3.573, 1.623, 17.782], [1.84, 7.741, 19.648]]}, "run_times": ["melt and quench of 2 cells with the learned potential PET-MAD, 64 runs (164 atoms): 2,050 to 5,884 s each on 4 vCPUs (AMD EPYC, Intel Xeon).", "r²SCAN relaxation in VASP, 128 runs (164 atoms): 921 to 14,231 s each on 16 vCPUs (AMD EPYC, Intel Xeon).", "HSE06 single point in VASP, 4 runs (164 atoms): 1,206 to 1,840 s each on 16 vCPUs (AMD EPYC)."]}